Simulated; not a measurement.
{"molecule": "B(NMe2)2", "what": "The cross section and rate for the ionisation of bis(dimethylamido)boron by electrons, with its polarisability, in the gas", "formula": "C4H12BN2", "ligands": {"NMe2": "dimethylamido"}, "about": "Each species is calculated as one molecule in vacuum, in its lowest form found. Molecules are chosen to fill series, and some have never been made.", "series": ["The ions of M(NMe2)2, in the gas", "The ions of B(NMe2)X, in the gas", "The ions of BX2, in the gas", "The ions of BH₂₋ₙ(NMe2)ₙ, in the gas", "The ions of BMe₂₋ₙ(NMe2)ₙ, in the gas", "The ions of BCl₂₋ₙ(NMe2)ₙ, in the gas", "The ions of B(NMe2)ₙ, in the gas"], "method": {"structure": "The lowest form found of the neutral, a doublet, from starts that the learned potential OrbMol-v2 proposed. It was relaxed in ωB97X-D3(BJ), in PySCF.", "cross_section": "The binary-encounter-Bethe (BEB) model of Kim and Rudd (Phys. Rev. A 50, 3954), a formula with no fitted constant, on the binding and kinetic energies of Hartree–Fock orbitals from PySCF 2.15.1. Those are in def2-TZVP. The level with the largest share (95%) of the orbital that ωB97X-D3(BJ)'s ion lacks is moved to ωB97M-V's vertical ionisation energy, as is any that lies above that, and the others keep Hartree–Fock's energies, which are often too deep. The rates depend strongly on those levels, so they're rougher than the peak. It's the total over all the ions that a collision gives, but leaves out excitation followed by autoionisation. Orbitals of like energies are listed together.", "on_G₀W₀'s_levels": "The same sum, on ωB97X-D3(BJ)'s orbitals in that basis, with their binding energies from PySCF's G₀W₀ (density-fitted, by analytic continuation), and with no level moved. Each estimates a band of the photoelectron spectrum, without spin–orbit coupling, though beyond about 20 eV a real band often breaks up into satellites. Levels that DFT puts deeper than 40 eV only keep DFT's energies, and are marked so. A level's make-up is Löwdin's, in the free atoms' orbitals. Each spin has levels of its own, which only roughly stand for the ion's multiplets.", "dipole_and_polarisability": "ωB97M-V without its VV10 term, in PySCF, with all electrons in x2c-TZVPPall and diffuse functions. The polarisability is the electronic part alone, from the dipole in small static fields."}, "checks_against_measurements": ["On 13 measured peak cross sections of main-group molecules (etchants, CO2 and halides of Si, Ga, Ge and Sn), BEB on Hartree–Fock's levels is off by a mean of 1.54 Å² (20.6%), and it misses the limits that were set beforehand (20% in values, 50% in their differences, and 85% of those with the right sign). Its mean signed error is -9.8%, and its largest is 3.71 Å². Its differences between related molecules are 38% off, and 10 of the 11 that are clearly not zero have the right sign. On those 13, BEB on G₀W₀'s levels is off by 22.7%, and misses the limits too. On 7 more (alcohols, oxides of nitrogen and C2H2), which are too few to judge, the two are off by 12.5% and 20.6%, or 16.1% and 19.5% with a rough value for SiMe4.", "The rates, and the cross sections away from the peak, aren't checked.", "On 240 measured photoelectron bands up to 20 eV, of 50 small closed-shell molecules with no metal (matched in order), G₀W₀ is off by a mean of 0.24 eV (1.6%) and at most 1.0 eV, which passes the limit of 3% that was set beforehand. On 58 measured first bands of closed shells, many with heavy atoms, G₀W₀ is off by a mean of 0.15 eV (1.3%) and at most 0.5 eV, which passes the limit of 3% that was set beforehand. Radicals' aren't checked.", "On 16 measured polarisabilities (of hydrides, halides, three metallocenes and OsO4), ωB97M-V is off by a mean of 0.31 Å³ (3.6%), which passes the limit of 6% that was set beforehand, as do its trends. It had no case like this one, so this counts as unchecked."], "vertical_ionisation_energy_eV": {"ωB97M-V": 6.4, "PBE0-D3(BJ)": 6.57, "r²SCAN-D4": 6.6, "B2GP-PLYP-D3(BJ)": 6.44, "CCSD(T)": 6.43}, "Hartree–Fock_orbitals_[binding_eV,kinetic_eV,electrons]": [[7.7, 34.4, 1, "moved to the ionisation energy"], [9.3, 42.9, 1], [9.7, 37.4, 1], [10.8, 36.7, 2], [13.6, 36.5, 2], [13.9, 33.7, 4], [14.7, 29.2, 6], [16.0, 35.2, 2], [16.5, 33.3, 1], [16.7, 28.6, 2], [17.0, 28.1, 3], [17.5, 32.9, 2], [18.8, 34.6, 2], [23.0, 40.2, 2], [23.9, 39.0, 2], [25.8, 36.9, 4], [32.6, 48.1, 3], [33.1, 47.4, 1], [206.4, 296.6, 2], [306.1, 436.0, 8], [422.9, 601.8, 4]], "BEB_cross_section_Å²": {"8 eV": 0.295, "10 eV": 0.699, "12 eV": 1.37, "15 eV": 2.59, "20 eV": 6.05, "30 eV": 11.5, "50 eV": 16.2, "70 eV": 17.3, "100 eV": 16.9, "200 eV": 13.4, "500 eV": 7.88, "1000 eV": 4.78}, "its_peak": {"eV": 76, "Å²": 17.3}, "BEB_rate_coefficient_for_Maxwellian_electrons_m³_per_s": {"kT = 2 eV": {"value": 9.3e-16, "with_the_methods'_highest_and_lowest_ionisation_energies": [8.3e-16, 9.3e-16]}, "kT = 3 eV": {"value": 4.8e-15, "with_the_methods'_highest_and_lowest_ionisation_energies": [4.5e-15, 4.8e-15]}, "kT = 5 eV": {"value": 2.5e-14, "with_the_methods'_highest_and_lowest_ionisation_energies": [2.4e-14, 2.5e-14]}, "kT = 10 eV": {"value": 1.2e-13, "with_the_methods'_highest_and_lowest_ionisation_energies": [1.2e-13, 1.2e-13]}}, "on_G₀W₀'s_levels": {"G₀W₀_levels_[binding_eV,kinetic_eV,electrons,make-up]": [[6.8, 33.0, 1, "45% B 2p, 20% B 2s"], [8.5, 43.7, 1, "72% N 2p"], [8.8, 40.6, 1, "59% N 2p"], [9.8, 37.2, 1, "54% N 2p"], [10.0, 36.7, 1, "52% N 2p"], [12.8, 38.2, 2, "42% C 2p, 27% H 1s"], [13.2, 33.9, 4, "52% C 2p, 33% H 1s"], [13.9, 30.0, 6, "54% C 2p, 35% H 1s"], [15.0, 36.2, 2, "49% C 2p, 29% N 2p"], [15.5, 30.8, 4, "48% C 2p, 24% N 2p"], [15.7, 27.6, 2, "47% C 2p, 24% N 2p"], [16.2, 33.4, 2, "40% C 2p, 32% N 2p"], [17.2, 34.8, 2, "35% C 2p, 32% N 2p"], [20.5, 41.5, 2, "32% H 1s, 25% C 2s"], [21.2, 40.1, 1, "26% H 1s, 25% C 2s"], [21.3, 40.1, 1, "25% C 2s, 25% H 1s"], [23.0, 38.2, 4, "47% C 2s, 30% H 1s"], [27.8, 48.8, 3, "45% N 2s, 23% C 2s"], [28.2, 48.1, 1, "46% N 2s, 21% C 2s"], [186.0, 296.1, 2, "99% B 1s", "DFT's"], [280.1, 435.5, 8, "99% C 1s", "DFT's"], [391.9, 601.3, 4, "100% N 1s", "DFT's"]], "BEB_cross_section_Å²": {"8 eV": 0.196, "10 eV": 0.739, "12 eV": 1.57, "15 eV": 3.2, "20 eV": 7.32, "30 eV": 13.4, "50 eV": 18.3, "70 eV": 19.3, "100 eV": 18.7, "200 eV": 14.7, "500 eV": 8.6, "1000 eV": 5.2}, "its_peak": {"eV": 72, "Å²": 19.3}, "BEB_rate_coefficient_for_Maxwellian_electrons_m³_per_s": {"kT = 2 eV": 9.5e-16, "kT = 3 eV": 5.5e-15, "kT = 5 eV": 2.9e-14, "kT = 10 eV": 1.4e-13}, "agreement": "Its first level, at 6.80 eV, is 6% above ωB97M-V's vertical ionisation energy. Its peak is 12% above that on Hartree–Fock's levels, and its rate at kT = 3 eV is 13% above theirs."}, "in_ωB97M-V": {"dipole_moment_D": 1.56, "mean_polarisability_Å³": 13.6}, "atoms_in_ωB97X-D3(BJ)_Å": "B 0.000 0.000 0.000; C -2.289 0.991 0.088; N -1.230 0.181 0.661; C -1.621 -0.510 1.879; H -1.944 1.442 -0.852; H -2.587 1.803 0.776; H -3.188 0.382 -0.123; H -2.587 -1.026 1.731; H -0.876 -1.268 2.150; H -1.743 0.186 2.731; C 1.618 -0.333 1.922; N 1.229 -0.444 0.525; C 2.290 -0.935 -0.335; H 0.871 0.240 2.486; H 1.739 -1.323 2.399; H 2.583 0.198 2.007; H 1.946 -0.946 -1.378; H 2.588 -1.962 -0.054; H 3.188 -0.293 -0.268", "run_times": ["ωB97X-D3(BJ) relaxations of a neutral species, with its vibrations, and its single points in four functionals and with spin–orbit coupling, and its ions at that structure, its Hartree–Fock orbitals and its dipole in small fields, in PySCF (19 atoms): 713 s on 8 vCPUs (Intel Xeon).", "ωB97X-D3(BJ) single points of a neutral and its cation, with the neutral's Hartree–Fock orbitals and G0W0 levels, in PySCF (19 atoms): 144 s on 8 vCPUs (AMD EPYC)."]}